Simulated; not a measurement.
{"formula": "BaV2O6", "space_group": "C222", "property": "Bader charges", "method": {"name": "r²SCAN, with Bader's analysis of the density", "program": "our DFT code", "known_error": "In our tests on over 100 crystals, our DFT code's and VASP's mean charges of an element differed by 0.01 e in the median, and by about 0.3 e at most, in perchlorates, where our DFT code's match a calculation with all the electrons."}, "notes": ["Sites are numbered by element in the order of the structure's list, and are given only where an element's atoms differ by 0.05 e or more.", "A Bader charge is not an oxidation state: in a salt it's usually smaller, and in an alloy it also counts how the atoms share the space.", "Our own script averages the atoms' charges, and gives any maximum of the density on a bond between two like atoms of a non-metal or metalloid to those atoms.", "The remaining notes are on the crystal's structure and ground state.", "In our tests on thirteen oxides of pentavalent V, the gap in r²SCAN was from 13% narrower than the measured one to 30% wider, and more often wider."], "caution": "The crystal's structure or ground state is in some doubt; see the notes after the results.", "structure": {"cell": {"a": 8.479, "b": 12.665, "c": 7.929}, "sites": [["Ba", "2a", 0, 0, 0], ["Ba", "4h", 0, 0.1638, 0.5], ["V", "4k", 0.25, 0.25, 0.9345], ["V", "8l", 0.176, 0.4265, 0.2599], ["O", "4j", 0, 0.5, 0.2469], ["O", "8l", 0.094, 0.2257, 0.8178], ["O", "8l", 0.1671, 0.0009, 0.7005], ["O", "8l", 0.1686, 0.3401, 0.4122], ["O", "8l", 0.2242, 0.3668, 0.0613]], "relaxed_in": "r²SCAN", "starting_structure": "a calculated one from the Materials Project"}, "values": {"mean_charges_e": {"Ba": 1.69, "V": 2.26, "O": -1.04}, "charges_of_unlike_sites_e": {"O1": -1.08, "O2": -0.98, "O3": -1.04, "O4": -0.96, "O5": -1.14}, "mean_basin_volumes_Å3": {"Ba": 23.7, "V": 7.7, "O": 17.1}}, "ground_state": {"method": "r²SCAN", "program": "our DFT code", "energy_above_hull_meV_per_atom": 0, "magnetic_order": "none"}, "notes_on_the_results": {"notes": ["The remaining notes are on the crystal's structure and ground state.", "Only estimates put some other structures of this formula higher, so one may still be lower. They rest partly on a stored DFT result in our DFT code's r²SCAN+rVV10, shifted by a fit to the scale of our DFT code's r²SCAN, and partly on a structure that a learned potential relaxed, and DFT didn't."]}, "run_times": {"this_property": ["Our DFT code, r²SCAN single point with Bader charges (27 atoms, 90 k-points): 16 s on 16 vCPUs (AMD EPYC)."]}}